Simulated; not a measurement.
{"property": "binding of a point defect to a dislocation", "host": "Si", "host_structure": "diamond-cubic", "dislocation": "90° Shockley partial", "burgers_vector": "1/6⟨112⟩, 2.22 Å long", "line": "⟨110⟩", "glide_plane": "{111}", "form": "glide set, with the double-period reconstruction", "defect": "Cu in place of Si", "series": ["Substitutes for Si, and its vacancy, at the 90° Shockley partial (double period) in Si, by defect", "Cu in place of Si at the dislocations of Si, by dislocation", "Substitutional Cu at the 90° Shockley partial (double period) in diamond-cubic elements, by host"], "definition": "The defect's energy in the perfect crystal less that at its best place found at the core, each over the same cell without it, so that a positive value means attraction. The defect is defined by the atoms added and removed, and may take any shape. The main value has the Fermi level at the middle of each method's own gap, and on each side the charge that HSE06 makes stable there, among those found. The cores' own bands keep their filling.", "cell": "A periodic cell of 576 atoms, 15.4 Å long along the line, has two straight dislocations of opposite sign, joined by a ribbon of intrinsic stacking fault. Each lies 19 Å from the nearest other, and the cell was strained to cancel its mean stress, except along the line. One dislocation takes the defect.", "method": "Plane-wave PAW DFT in our DFT code, at 0 K, with no vibrations or spin–orbit coupling. Every run has a cutoff of 330 eV (the middle of its fade, and below the program's default for many elements) and Gaussian smearing of 0.01 eV. r²SCAN relaxed the structures, at its own lattice. The values in HSE06 and a dielectric-dependent r²SCAN hybrid (8.5% exact exchange, which is 1/ε∞ in r²SCAN) are single points on those. Each supercell's energy follows our DFT code's search for lower electronic states, magnetic ones included. The reference is a perfect supercell of 576 atoms with the same length along the line. Forces are under 0.02 eV/Å, at the k-point (¼, ¼, ¼). Charged cells have Kumagai and Oba's correction, with r²SCAN's static permittivity (a mean of 11.7), and the two cells are aligned by the potential at the atoms farthest from the cores. A charge counts only where our own test finds its carriers bound to the defect, and not spread through the cell or along a core. A carrier that only a hybrid's own relaxation would trap is missed.", "search": "At the core the learned potential PET-MAD made 79 relaxations, from unlike sites and from random leaps. At each charge of the main search another learned potential relaxed 59 starts. DFT relaxed 19 structures: the lowest of those and some sites picked for their strain or bonding, and at other charges its own lowest and some with a bond opened. The perfect crystal was searched likewise, with 8 in DFT.", "known_errors": "This kind of calculation missed its small check against measurements. In Si, r²SCAN binds neutral O 44% and neutral B 90% more strongly than measured, and neutral Au 53% more weakly, though measurements average over sites. A weaker check of sites, mostly against images of nitride alloys, passed with 9 of 10: in eight cases in GaN, AlN and diamond (four from one experiment) r²SCAN puts the solute on the observed side of the core, as its size alone would, and in GaN it picks the dislocation that gathers more Al, but not the one that gathers more Mg. Binding energies in other hosts, and the charge levels, are unchecked. In 15 repeats, a cell with 1.8 times the atoms changed r²SCAN's binding by 0.025 eV (3%) on average, and by up to 0.08 eV (20%) for a charged dopant in GaAs. In 5, a longer line changed it by 0.016 eV (1%) on average. In 29 random cases, two searches from different seeds, one twice as wide and neither with exchanges of atoms, gave main values within 0.05 eV in 25. For a vacancy and an interstitial in SiC they differed by 0.6 and 0.7 eV (19 and 66%). In 6 cases the energy at some charge differed by over 0.1 eV, so the other charges and the levels are less sure. On 67 bindings in 14 semiconductors, r²SCAN in VASP differed by 0.024 eV (2%) on average, and at most by 0.18 eV (43%), for Cu in InP. That leaves out five in which VASP ended in another spin state, and those in which it gave no value. In 58 tests of r²SCAN, PBEsol and RPBE on small cells, these settings gave forces within 0.5% of those at 600 eV with the default cores.", "charge": {"at_the_core": -1, "in_the_perfect_crystal": -1}, "binding_energy_eV": {"r²SCAN": 1.37, "HSE06": 1.51, "dielectric-dependent r²SCAN hybrid": 1.45}, "agreement": "All find attraction. They span 0.14 eV, or 10% of their mean size.", "by_charge": {"+3": {"r²SCAN at the core": "leaves holes in a band", "r²SCAN in the perfect crystal": "leaves holes in a band"}, "+1": {"r²SCAN at the core": "4 Si at 2.32–2.42 Å, 0.0 μB", "r²SCAN in the perfect crystal": "4 Si at 2.31–2.32 Å, 0.0 μB", "binding_eV": {"r²SCAN": 1.07, "HSE06": 1.36}}, "0": {"r²SCAN at the core": "4 Si at 2.31–2.41 Å, 1.0 μB", "r²SCAN in the perfect crystal": "4 Si at 2.30–2.31 Å, 1.0 μB", "binding_eV": {"r²SCAN": 1.09, "HSE06": 1.33}}, "−1": {"r²SCAN at the core": "4 Si at 2.27–2.32 Å, 0.0 μB", "r²SCAN in the perfect crystal": "4 Si at 2.28 Å, 0.0 μB", "binding_eV": {"r²SCAN": 1.37, "HSE06": 1.51}}, "−2": {"r²SCAN at the core": "not calculated", "r²SCAN in the perfect crystal": "4 Si at 2.26–2.27 Å, 1.0 μB"}, "−3": {"r²SCAN at the core": "not calculated", "r²SCAN in the perfect crystal": "4 Si at 2.24 Å, 0.0 μB, and metastable, as freeing carriers to a band gains 0.31 eV"}}, "charge_levels": {"about": "Transitions between the charges that count, in eV above the perfect crystal's valence edge, so with no shallow, hydrogen-like ones. HSE06 has only the charges that r²SCAN makes stable, or nearly so, in or near its gap, at the core or in the crystal. The core's are given only within the window in which the clean core stays neutral, as judged by the clean array's bands and by opening a bond to trap two carriers.", "r²SCAN": {"crystal's_gap": 0.77, "in_the_perfect_crystal": {"+1/0": 0.09, "0/−1": 0.3, "−1/−2": 0.74}, "window": [0.07, 0.59], "at_the_core": "none found", "binding_eV_with_the_Fermi_level_at_the_window's_ends": [1.12, 1.37]}, "HSE06": {"crystal's_gap": 1.15, "in_the_perfect_crystal": {"+1/0": 0.17, "0/−1": 0.45, "−1/−2": 0.97}, "window": [0.09, 0.97], "at_the_core": {"+1/0": 0.2, "0/−1": 0.27}, "binding_eV_with_the_Fermi_level_at_the_window's_ends": [1.36, 1.51]}}, "by_place": {"about": "r²SCAN's binding at each unlike place that it relaxed, with the charge −1 there and in the perfect crystal.", "columns": ["x from the core's middle (Å)", "y", "the clean site's volume (% over the crystal's)", "nearest atoms", "binding (eV)"], "rows": [[0.8, 0.6, 2.3, "4 Si at 2.27–2.32 Å", 1.37], [-0.6, 0.5, 2.2, "4 Si at 2.26–2.33 Å", 1.32], [0.7, -0.4, 0.8, "4 Si at 2.29–2.37 Å", 1.01], [0.0, 2.8, 6.6, "4 Si at 2.31–2.34 Å", 0.98], [0.7, -0.4, 0.0, "4 Si at 2.26–2.38 Å", 0.98], [-0.6, -0.4, 0.8, "4 Si at 2.26–2.38 Å", 0.91], [-2.3, -3.7, -5.9, "4 Si at 2.22–2.25 Å", 0.17], [10.0, 10.0, 0.1, "4 Si at 2.28 Å", 0.05, "between the dislocations"]]}, "structures_in_r²SCAN": {"about": "Of the main states. Atoms are given in Å from the guest, with z along the line, and at the core y normal to {111}. The crystal's nearest neighbours are 2.36 Å apart. A Löwdin charge depends on its basis, and suits only a comparison of the two places.", "clean_core": {"period_ang": 7.7, "in_7.70_ang_of_line": {"rings_of_3_4_5_or_7_atoms": {"5": 4, "7": 8}, "atoms_without_their_four_usual_neighbours": {}}, "shortest_and_longest_bonds_ang": {"Si–Si": [2.31, 2.46]}, "least_and_greatest_bond_angle_deg": [94, 134]}, "at_the_core": {"ang_from_the_core's_middle": 0.9, "side": "away from the extra half-plane (stretched)", "clean_site's_Voronoi_volume_percent_over_the_crystal's": 2.3, "clean_site's_neighbours": {"Si": 4}, "electron's_potential_energy_at_the_clean_site_over_the_far_atoms'_eV": -0.11, "nearest_atoms": "4 Si at 2.27–2.32 Å", "ang_off_its_site": 0.08, "host_atoms_that_moved_over_0.3_bonds": 0, "Lowdin_charge_e": 0.77, "moment_added_to_the_cell_muB": 0.0, "charge_correction_eV": 0.06, "atoms": ["Cu 0.00 0.00 0.00", "Si -1.09 -0.89 -1.77", "Si -0.78 2.13 -0.35", "Si 2.02 -1.01 -0.51", "Si 0.01 -0.90 2.14", "Si 1.50 2.97 -0.44", "Si 3.21 -0.12 1.33", "Si -3.37 -0.98 -0.70", "Si -0.60 -3.17 1.62", "Si 2.73 2.22 1.46", "Si 2.95 -0.15 -2.50", "Si -1.94 3.03 1.51", "Si -0.70 -3.22 -2.23", "Si 2.14 -1.04 3.19", "Si -1.39 -0.09 3.81", "Si 0.34 -4.08 -0.34", "Si 2.51 -3.29 -0.45", "Si -1.42 -0.06 -3.97", "Si -0.88 2.22 3.48", "Si 2.70 2.23 -2.38"]}, "in_the_perfect_crystal": {"nearest_atoms": "4 Si at 2.28 Å", "ang_off_its_site": 0.01, "host_atoms_that_moved_over_0.3_bonds": 0, "Lowdin_charge_e": 0.78, "moment_added_to_the_cell_muB": 0.0, "charge_correction_eV": 0.07, "atoms": ["Cu 0.00 0.00 0.00", "Si -0.09 2.28 -0.15", "Si 1.20 -0.68 -1.82", "Si 1.04 -0.90 1.82", "Si -2.18 -0.68 0.14", "Si 1.13 -3.05 -1.88", "Si 3.26 -0.05 1.88", "Si -2.20 -3.05 0.05", "Si 2.15 3.09 -0.05", "Si -1.11 3.09 1.84", "Si -3.29 0.02 -1.84", "Si 0.00 -0.05 3.78", "Si 0.04 0.02 -3.78", "Si 1.13 -3.21 1.98", "Si 3.40 0.00 -1.97", "Si -3.41 0.00 1.98", "Si -1.14 3.21 -1.98"]}}, "run_times": ["r²SCAN relaxation of the host alone in the dipole's cell, with a search for lower electronic states, in our DFT code (576 atoms): 339 s on 32 vCPUs (AMD EPYC).", "a search of a defect's sites and shapes, with the learned potential PET-MAD, 2 runs (576 atoms): 173 to 320 s each on 16 vCPUs (AMD EPYC, Intel Xeon).", "r²SCAN relaxation of the defect in the dipole's cell, with a search for lower electronic states, in our DFT code, 19 runs (576 atoms): 36 to 69 s each on one H100.", "relaxations with a learned potential, and not DFT, 10 runs (576 atoms): 3 to 18 s each on one shared H100.", "r²SCAN relaxation of the host after the guest has left, in the dipole's cell, with a search for lower electronic states, in our DFT code, 4 runs (576 atoms): 26 to 28 s each on one H100.", "HSE06 single point of the defect in the dipole's cell, with a search for lower electronic states, in our DFT code, 3 runs (576 atoms): 60 s each on one H100.", "HSE06 single point of the host alone in the dipole's cell, with a search for lower electronic states, in our DFT code (576 atoms): 44 s on one H200.", "r²SCAN relaxation of carriers that the clean core traps, in the dipole's cell, with a search for lower electronic states, in our DFT code, 2 runs (576 atoms): 328 to 339 s each on 32 vCPUs (AMD EPYC).", "dielectric-dependent r²SCAN hybrid single point of the defect in the dipole's cell, with a search for lower electronic states, in our DFT code (576 atoms): 69 s on one H100.", "dielectric-dependent r²SCAN hybrid single point of the host alone in the dipole's cell, with a search for lower electronic states, in our DFT code (576 atoms): 54 s on one H200.", "r²SCAN relaxation of the host alone in the perfect supercell, with a search for lower electronic states, in our DFT code (576 atoms): 321 s on 32 vCPUs (AMD EPYC).", "r²SCAN relaxation of the defect in the perfect supercell, with a search for lower electronic states, in our DFT code, 8 runs (576 atoms): 46 to 87 s each on one H100.", "HSE06 single point of the defect in the perfect supercell, with a search for lower electronic states, in our DFT code, 5 runs (576 atoms): 63 to 137 s each on one H100.", "HSE06 single point of the host alone in the perfect supercell, with a search for lower electronic states, in our DFT code (576 atoms): 47 s on one H100.", "dielectric-dependent r²SCAN hybrid single point of the defect in the perfect supercell, with a search for lower electronic states, in our DFT code (576 atoms): 117 s on one H100.", "dielectric-dependent r²SCAN hybrid single point of the host alone in the perfect supercell, with a search for lower electronic states, in our DFT code (576 atoms): 56 s on one H200."]}